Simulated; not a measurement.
{"formula": "Mg3Ni7As4", "space_group": "C2/m", "property": "electric field gradients and quadrupole couplings", "method": {"name": "r²SCAN", "program": "our DFT code", "known_error": "In our tests on 74 crystals, 83 quadrupole couplings of various elements lay typically 10% from the measured ones, and within 25% four times in five, though small ones can be far off."}, "notes": ["The gradients are for atoms at rest. Vzz is the tensor's principal value of largest size. A coupling is the size of eQVzz/h, for the isotope's tabulated quadrupole moment Q (Stone, IAEA, INDC(NDS)-0833, 2021). A site's number counts its element's sites in the structure's order.", "The gradient at Ni1, Ni2, Ni3 and Ni4 is less sure than the known error says. In our repeats of gradients over 0.3 × 10²¹ V/m² that passed our other checks, our DFT code's and VASP's sizes differed by over a quarter at 17 of 48 sites of Ni and 12 of 44 of Ir, against 4% of all others."], "caution": "Some of these results are doubtful; see the notes after them.", "values": {"sites": {"Mg1": {"Vzz_1e21_V_per_m2": -0.86, "asymmetry": 0.07, "isotope": "25Mg", "quadrupole_coupling_size_MHz": 4.12, "highest_NQR_line_MHz": 1.24}, "Mg2": {"Vzz_1e21_V_per_m2": 0.19, "asymmetry": 0.78, "isotope": "25Mg", "quadrupole_coupling_size_MHz": 0.904, "highest_NQR_line_MHz": 0.248}, "Ni1": {"Vzz_1e21_V_per_m2": 4.04, "asymmetry": 0.03, "isotope": "61Ni", "quadrupole_coupling_size_MHz": 15.8, "highest_NQR_line_MHz": 7.92}, "Ni2": {"Vzz_1e21_V_per_m2": -2.4, "asymmetry": 0.59, "isotope": "61Ni", "quadrupole_coupling_size_MHz": 9.42, "highest_NQR_line_MHz": 4.97}, "Ni3": {"Vzz_1e21_V_per_m2": 1.91, "asymmetry": 0.58, "isotope": "61Ni", "quadrupole_coupling_size_MHz": 7.48, "highest_NQR_line_MHz": 3.94}, "Ni4": {"Vzz_1e21_V_per_m2": 1.77, "asymmetry": 0.93, "isotope": "61Ni", "quadrupole_coupling_size_MHz": 6.94, "highest_NQR_line_MHz": 3.94}, "As1": {"Vzz_1e21_V_per_m2": 6.33, "asymmetry": 0.67, "Vzz_axis": "along a", "isotope": "75As", "quadrupole_coupling_size_MHz": 47.6, "highest_NQR_line_MHz": 25.5}, "As2": {"Vzz_1e21_V_per_m2": -4.37, "asymmetry": 1.0, "isotope": "75As", "quadrupole_coupling_size_MHz": 32.9, "highest_NQR_line_MHz": 19.0}}}, "structure": {"cell": {"a": 14.17, "b": 3.76, "c": 8.722, "beta": 124.22}, "sites": [["Mg", "2a", 0, 0, 0], ["Mg", "4i", 0.3367, 0, 0.3514], ["Ni", "2c", 0, 0, 0.5], ["Ni", "4i", 0.1683, 0, 0.4239], ["Ni", "4i", 0.3091, 0, 0.9818], ["Ni", "4i", 0.487, 0, 0.7129], ["As", "4i", 0.1085, 0, 0.8201], ["As", "4i", 0.3317, 0, 0.7371]], "relaxed_in": "r²SCAN", "starting_structure": "a calculated one from the Alexandria database"}, "ground_state": {"method": "r²SCAN", "program": "our DFT code", "energy_above_hull_meV_per_atom": 19, "magnetic_order": "none"}, "notes_on_the_results": {"notes": ["By Löwdin's projections, As1's p orbital along the axis of Vzz holds 1.38 electrons, and the two across it 1.41 each on average; As2's p orbital along the axis of Vzz holds 1.40 electrons, and the two across it 1.43 each on average. These counts move charge from anions to cations, so they compare only between sites with like neighbours, and to about 0.03 electron. In our tests an imbalance of under 0.2 electron followed the gradient poorly.", "At Mg1, Mg2, Ni1, Ni2, Ni3 and Ni4, a coarser mesh of k-points may change the gradient by up to a quarter, or by 0.04 × 10²¹ V/m² where it is small.", "Where the asymmetry is near 1, Vzz's sign and axis say little."]}, "run_times": {"this_property": ["Our DFT code, r²SCAN single point with electric field gradients, 2 runs (14 atoms): 29 s (480 k-points) and 59 s (1,080 k-points) on 16 vCPUs (AMD EPYC).", "Our DFT code, r²SCAN single point (14 atoms, 480 k-points): 36 s on 16 vCPUs (AMD EPYC).", "Together these used 33 vCPU-minutes."]}}